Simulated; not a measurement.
{"formula": "ScCuP2", "space_group": "Fmm2", "property": "electric field gradients and quadrupole couplings", "method": {"name": "r²SCAN", "program": "dft", "known_error": "In our tests on 74 crystals, 83 quadrupole couplings of various elements lay typically 10% from the measured ones, and within 25% four times in five, though small ones can be far off."}, "notes": ["The gradients are for atoms at rest. Vzz is the tensor's principal value of largest size. A coupling is the size of eQVzz/h, for the isotope's tabulated quadrupole moment Q (Stone, IAEA, INDC(NDS)-0833, 2021). A site's number counts its element's sites in the structure's order."], "caution": "Some of these results are doubtful; see the notes after them.", "structure": {"cell": {"a": 5.062, "b": 18.897, "c": 5.068}, "sites": [["Sc", "8c", 0, 0.1157, 0], ["Cu", "8b", 0.25, 0.25, 0.2503], ["P", "8c", 0, 0.1668, 0.5], ["P", "8d", 0.2217, 0, 0.7241]], "relaxed_in": "r²SCAN", "starting_structure": "a calculated one from the Alexandria database"}, "values": {"sites": {"Sc": {"Vzz_1e21_V_per_m2": 1.77, "asymmetry": 0.09, "isotope": "45Sc", "quadrupole_coupling_size_MHz": 9.42, "highest_NQR_line_MHz": 2.02}, "Cu": {"Vzz_1e21_V_per_m2": 0.93, "asymmetry": 0.07, "Vzz_axis": "along b", "isotope": "63Cu", "quadrupole_coupling_size_MHz": 4.96, "highest_NQR_line_MHz": 2.48}, "P1": {"Vzz_1e21_V_per_m2": 2.03, "asymmetry": 0.06}, "P2": {"Vzz_1e21_V_per_m2": -10.8, "asymmetry": 0.18}}}, "ground_state": {"method": "r²SCAN", "program": "dft", "energy_above_hull_meV_per_atom": 58, "magnetic_order": "none"}, "notes_on_the_results": {"notes": ["Among the atoms of Cu, Vzz lies along 2 different directions.", "By Löwdin's projections, Cu's d orbitals hold 9.73 electrons, and dxy + dx²−y² − (dxz + dyz)/2 − dz² is +0.03, with z along the axis of Vzz. These counts move charge from anions to cations, so they compare only between sites with like neighbours, and to about 0.03 electron. A positive imbalance makes Vzz more positive, but uneven p orbitals, which aren't counted, often outweigh it.", "At Sc, P1 and P2, a coarser mesh of k-points may change the gradient by up to a quarter, or by 0.04 × 10²¹ V/m² where it is small.", "The remaining notes are on the crystal's structure and ground state.", "Another structure of this formula, one built by analogy with a form of YCuP₂, in space group P4/nmm, lies 16 meV per atom below the crystal."]}, "run_times": {"this_property": ["r²SCAN single point with electric field gradients, 2 runs (8 atoms): 18 s (1,600 k-points) and 58 s (3,456 k-points) on 16 vCPUs (Intel Xeon).", "r²SCAN single point (8 atoms, 768 k-points): 44 s on 4 vCPUs (AMD EPYC).", "Together these used 23 vCPU-minutes."]}}